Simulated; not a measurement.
{"about": "The threshold displacement energy is the least kinetic energy that one atom of a crystal has to be given for a defect to be left behind. It decides which ions and electrons damage the crystal in plasma etching, ion implantation and electron microscopy, and it depends strongly on the direction of the kick.", "case": "Ga, bonded to 4 N, in GaN (wurtzite structure), kicked in one direction (random direction 5, along [−0.52 1 −0.48 0.13], 41° from pointing at a bonded neighbour)", "series": ["Displacing Ga, bonded to 4 N, in GaN (wurtzite structure), as the kick's direction (indexed in hexagonal axes) changes", "Displacing an atom A, bonded to 4 X, in crystals AX of the wurtzite structure, with the kick's direction fixed (random direction 5, along [−0.52 1 −0.48 0.13], 41° from pointing at a bonded neighbour), as the crystal changes"], "method": "Born–Oppenheimer molecular dynamics in r²SCAN, in VASP (plane waves to 400 eV, the PAW files Ga_d_GW, N_GW_new, the Γ point alone, no spin, and Gaussian smearing of 0.1 eV), in a cell of 192 atoms at the lattice constants of r²SCAN. One atom of the relaxed crystal is given the kick, and our own velocity Verlet integrator moves the atoms on VASP's forces. Friction on the half of the atoms that lie farthest from the kick stands in for the rest of the crystal. A trajectory ends once every atom is back on a site of its own element, though not necessarily its first one, or once the damage has stopped changing. What is left is then relaxed, and counts as damage if an atom is still out of place and the cell lies over 0.5 eV above the perfect one. The kick is raised in strides of 20%, or more while no atom gets far, and the first stride that leaves damage is halved. Where an atom first went over 1.8 bonds and came back, at under two thirds of the threshold, the kicks 9.5% on either side are tried too.", "limits": "The nuclei are classical and start at rest, with no thermal or zero-point motion, which would blur the threshold. The electrons stay in their lowest state without spin, so excited states and doping play no part. The cell as a whole is neutral, though a vacancy and an interstitial in it can take opposite charges. Damage counts as lasting if it's still there at the end, however small the barrier to its healing, so much of it may not survive at room temperature. A stronger kick doesn't always leave more damage, and a narrow window of damage can be missed between the kicks that were tried, or below them.", "tests_of_the_method": "The cell's size, the friction and the rules for ending a trajectory were tested without DFT, on 180 thresholds in eight classical models of Si, diamond, SiC, GaN, CdTe, quartz and MgO, against longer runs in cells of about 4,000 atoms with no friction, and with the damage relaxed in both. Of the thresholds for any damage, 60% were the same and 86% within 20%, but 8% differed by over a factor of 1.5, and those for a vacancy and an interstitial did about as well. In the same models a search in steps of 9.5% found a lower window of damage in a tenth of the cases, a median 30% lower. The PAW files' errors at short range are from two free atoms' energy in r²SCAN, in VASP at 400 eV, less that with all electrons, in PySCF. Of 24 relaxed vacancy–interstitial pairs that were drawn at random (in Al2O3, AlN, GaAs, Ge, MgO, Si3N4, SiC, SiGe, SiO2), and run for 0.5 ps at about 250 K, 24 lasted. ", "lab_check": "In tetrahedral semiconductors this method passed its check against measurements. It sets r²SCAN's least threshold for a vacancy and an interstitial, over 10 to 16 directions, against one study's least threshold for each atom, as measured by irradiation with electrons: Si in Si, 10.4 against 12.9 eV (−19%, Loferski and Rappaport, Phys. Rev. 111, 432 (1958)); Ge in Ge, 9.52 against 14.5 eV (−34%, Loferski and Rappaport, Phys. Rev. 111, 432 (1958)); C in diamond, 31.1 against 35 eV (−11%, Phys. Rev. B 14, 3690 (1976)); C in SiC (3C), 18 against 21 eV (−14%, Limoge, C. R. Physique 9, 370 (2008)); As in GaAs, 10.4 against 10 eV (+4%, Barry et al., IEEE Trans. Nucl. Sci. 37, 1726 (1990)); P in InP, 10.4 against 8 eV (+30%, Massarani and Bourgoin, Phys. Rev. B 34, 2470 (1986)); Ga in GaN, 23.7 against 19 eV (+25%, IEEE Trans. Nucl. Sci. (2002)). The median error is 19%, against a pass mark of 25%. Of the 13 pairs whose measured values differ by a factor of 1.5 or more, 11 are in the right order, against a mark of 80%, and the error in their log ratios is 32% of those ratios' size, against a mark of 50%. Our rule for an empty site was changed after InP's first results had been seen. That is 7 of the 14 atoms that were planned, and the rest were left out for their cost and their little use in chips. Indium in InP wasn't among them, as its two measurements disagree (3 to 4 eV, and 6.7), but our 10.4 eV is at least 55% over both, and with 6.7 the pairs' order would just miss its mark. Our damage may be among any element and has to last only a picosecond or less, whereas a measurement is put down to one element, and sees only defects that last far longer.", "crystal_in_r²SCAN": {"name": "GaN (wurtzite structure)", "axes_in_which_directions_are_indexed_Å": {"a": [3.188, 0.0, 0.0], "b": [-1.594, 2.761, 0.0], "c": [0.0, 0.0, 5.192]}, "volume_per_atom_Å³": 11.42, "masses_Da": {"Ga": 69.72, "N": 14.01}, "shortest_distance_between_the_supercell's_images_Å": 14.1, "the_struck_atom's_bonds_Å": {"N": [1.95, 1.95, 1.95, 1.96]}, "the_struck_atom's_Bader_charge": 1.6, "mean_Bader_charges": {"Ga": 1.6, "N": -1.6}}, "direction": {"name": "random direction 5, along [−0.52 1 −0.48 0.13], 41° from pointing at a bonded neighbour", "unit_vector": [-0.51, 0.848, 0.143], "atoms_near_its_line": [{"element": "N", "ahead_Å": 0.28, "aside_Å": 1.94}, {"element": "N", "ahead_Å": 1.47, "aside_Å": 1.28}, {"element": "Ga", "ahead_Å": 3.16, "aside_Å": 0.46}, {"element": "N", "ahead_Å": 3.44, "aside_Å": 1.48}, {"element": "N", "ahead_Å": 4.63, "aside_Å": 1.66}]}, "threshold_displacement_energy_in_r²SCAN": {"for_any_lasting_damage": {"eV": 44.8, "between_eV": [42.8, 46.9]}, "for_a_vacancy_and_an_interstitial": {"eV": 44.8, "between_eV": [42.8, 46.9]}, "about": "Each is the middle of the two kicks that it lies between. The second needs an empty site: one that is left over when as many sites as possible are each given an atom of their own, within 0.8 of their shortest bond, or 0.65 for an atom of another element that has a nearer site. The second is usually sought up to three times the first, or 153 eV. The first also counts switched bonds and swapped atoms, if they cost over 0.5 eV. Either counts damage among any of the crystal's elements, and not only the struck one."}, "kicks_tried_in_r²SCAN": [{"kick_eV": 11.9, "outcome": "no damage: the crystal healed", "farthest_move_of_the_struck_atom_Å": 1.7, "most_kinetic_energy_of_another_atom_eV": 2.0, "fs": 182, "steps": 58, "drift_in_energy_as_percent_of_the_kick": 0.7}, {"kick_eV": 14.3, "outcome": "no damage: the crystal healed", "farthest_move_of_the_struck_atom_Å": 1.85, "most_kinetic_energy_of_another_atom_eV": 2.7, "fs": 191, "steps": 63, "drift_in_energy_as_percent_of_the_kick": 0.8}, {"kick_eV": 17.2, "outcome": "no damage: the crystal healed", "farthest_move_of_the_struck_atom_Å": 2.0, "most_kinetic_energy_of_another_atom_eV": 3.6, "fs": 197, "steps": 67, "drift_in_energy_as_percent_of_the_kick": 0.7}, {"kick_eV": 20.6, "outcome": "no damage: the crystal healed", "farthest_move_of_the_struck_atom_Å": 2.15, "most_kinetic_energy_of_another_atom_eV": 4.8, "fs": 208, "steps": 79, "drift_in_energy_as_percent_of_the_kick": 0.7}, {"kick_eV": 24.8, "outcome": "no damage: the crystal healed", "farthest_move_of_the_struck_atom_Å": 2.33, "most_kinetic_energy_of_another_atom_eV": 6.3, "fs": 220, "steps": 85, "drift_in_energy_as_percent_of_the_kick": 0.5}, {"kick_eV": 29.7, "outcome": "no damage: the crystal healed", "farthest_move_of_the_struck_atom_Å": 2.51, "most_kinetic_energy_of_another_atom_eV": 8.3, "fs": 226, "steps": 92, "drift_in_energy_as_percent_of_the_kick": 0.4}, {"kick_eV": 35.7, "outcome": "no damage: the crystal healed", "farthest_move_of_the_struck_atom_Å": 2.69, "most_kinetic_energy_of_another_atom_eV": 10.6, "fs": 210, "steps": 94, "drift_in_energy_as_percent_of_the_kick": 0.2}, {"kick_eV": 42.8, "outcome": "no damage: the crystal healed", "farthest_move_of_the_struck_atom_Å": 2.86, "most_kinetic_energy_of_another_atom_eV": 13.3, "fs": 264, "steps": 123, "drift_in_energy_as_percent_of_the_kick": 0.4}, {"kick_eV": 46.9, "outcome": "damage (empty sites: 1 Ga and 1 N; atoms between sites or sharing one: 1 Ga and 2 N)", "farthest_move_of_the_struck_atom_Å": 3.39, "most_kinetic_energy_of_another_atom_eV": 15.0, "stored_energy_eV": 15.82, "fs": 691, "steps": 244, "drift_in_energy_as_percent_of_the_kick": -0.3}, {"kick_eV": 51.4, "outcome": "damage (empty sites: 1 N; atoms between sites or sharing one: 2 N)", "farthest_move_of_the_struck_atom_Å": 3.05, "most_kinetic_energy_of_another_atom_eV": 16.6, "stored_energy_eV": 8.26, "fs": 987, "steps": 324, "drift_in_energy_as_percent_of_the_kick": -0.5}], "course_of_the_weakest_damaging_kick_in_r²SCAN": {"kick_eV": 46.9, "columns": ["fs", "the struck atom's distance from its site, Å", "its kinetic energy, eV", "the cell's potential energy, eV"], "rows": [[5.93, 0.67, 42.74, 3.84], [7.94, 0.88, 39.97, 5.77], [12.11, 1.3, 34.48, 8.69], [17.77, 1.81, 22.67, 18.58], [26.19, 2.29, 9.49, 19.93], [39.23, 2.65, 5.23, 20.98], [59.12, 2.95, 0.85, 31.31], [87.86, 2.83, 0.14, 33.71], [128.75, 2.61, 0.44, 36.38], [194.39, 1.95, 1.53, 30.59], [291.94, 2.01, 0.27, 29.3], [434.96, 3.27, 0.22, 26.23], [652.46, 2.71, 0.23, 22.32]], "highest_potential_energy": {"eV": 37.03, "as_percent_of_the_kick": 79, "fs": 114.7, "the_struck_atom's_distance_from_its_site_Å": 2.69}, "most_kinetic_energy_of_another_atom": {"element": "Ga", "eV": 14.95, "fs": 28.0}, "closest_approaches_Å": {"Ga–Ga": 1.52, "Ga–N": 1.51, "N–N": 1.25}, "error_of_the_PAW_files_for_two_free_atoms_that_close_as_percent_of_the_kick": {"Ga–Ga": 0.7, "Ga–N": 0.3, "N–N": 0.1}}, "what_it_leaves_in_r²SCAN": {"kick_eV": 46.9, "the_struck_atom_ends": "on another site of its own element, 2.9 Å from its start", "empty_sites": [{"element": "Ga", "from_the_struck_atom's_site_Å": 0.0}, {"element": "N", "from_the_struck_atom's_site_Å": 1.95}], "atoms_out_of_place": 3, "those_atoms": [{"atom": "another Ga (number 4)", "moved_Å": 3.84, "nearest_site": "N", "from_that_site_Å": 1.9, "from_the_nearest_empty_site_or_its_periodic_image_Å": 4.88, "neighbours_Å": [["N", 1.87], ["N", 1.9], ["N", 1.96], ["N", 2.29], ["Ga", 2.39], ["Ga", 2.39], ["Ga", 2.46], ["Ga", 2.6]]}, {"atom": "another N (number 139)", "moved_Å": 2.72, "nearest_site": "N", "from_that_site_Å": 0.72, "from_the_nearest_empty_site_or_its_periodic_image_Å": 4.96, "shares_that_site_with_number": 167, "neighbours_Å": [["N", 1.43], ["Ga", 1.87], ["Ga", 1.92], ["Ga", 1.94]]}, {"atom": "another N (number 167)", "moved_Å": 0.74, "nearest_site": "N", "from_that_site_Å": 0.74, "from_the_nearest_empty_site_or_its_periodic_image_Å": 5.97, "shares_that_site_with_number": 139, "neighbours_Å": [["N", 1.43], ["Ga", 1.87], ["Ga", 1.87]]}], "atoms_that_took_a_like_atom's_site": 2, "stored_energy_eV": 15.82, "stored_as_percent_of_the_kick": 34}, "energies_by_method": {"about": "Single points in VASP, without spin, on the r²SCAN structures from the kick of 46.9 eV, each less the perfect cell's energy in the same method. They show how far the methods agree on the energies behind the threshold, and aren't thresholds themselves.", "potential_energy_of_its_highest_frame": {"r²SCAN": {"eV": 37.03}, "PBEsol": {"eV": 34.39, "percent_over_r²SCAN": -7.1}, "RPBE": {"eV": 35.09, "percent_over_r²SCAN": -5.2}, "HSE06": {"eV": 37.52, "percent_over_r²SCAN": 1.3}, "with_other_settings": {"r²SCAN on four k-points": {"eV": 37.36, "percent_over_r²SCAN": 0.9}}, "the_methods_agree_on_its_sign": true}, "energy_stored_in_the_relaxed_damage": {"r²SCAN": {"eV": 15.82}, "PBEsol": {"eV": 14.64, "percent_over_r²SCAN": -7.4}, "RPBE": {"eV": 15.17, "percent_over_r²SCAN": -4.1}, "HSE06": {"eV": 15.81, "percent_over_r²SCAN": -0.1}, "with_other_settings": {"r²SCAN on four k-points": {"eV": 15.94, "percent_over_r²SCAN": 0.8}}, "the_methods_agree_on_its_sign": true}, "spin": "In r²SCAN, a start from parallel moments on the atoms around the damage finds no lower state with spin."}, "projectiles_from_r²SCAN's_threshold_for_any_damage": {"about": "The least energy with which each could hand a free atom of this element 44.8 eV, in one head-on collision. These aren't a real ion's thresholds: it loses energy on its way in and pushes on several atoms at once, but in a compound can hand on more by way of another element's atom.", "ions_eV": {"H": 797.0, "He": 218.0, "B": 96.4, "F": 66.6, "Ar": 48.4, "As": 44.9, "Xe": 49.4}, "electron_keV": 799.0}, "structures": {"about": "Lengths are in Å, positions are Cartesian, and atoms are counted from 0.", "primitive_cell": {"symbols": ["Ga", "Ga", "N", "N"], "cell": [[3.1878, 0.0, 0.0], [-1.5939, 2.7608, 0.0], [0.0, 0.0, 5.1916]], "positions": [[0.0, 1.8405, 0.0001], [1.5939, 0.9203, 2.5959], [0.0, 1.8405, 1.956], [1.5939, 0.9203, 4.5518]]}, "struck_atom_of_the_primitive_cell": 0, "supercell_in_primitive_vectors": [[3, 3, -2], [-3, -3, -2], [1, 5, 0]], "struck_atom_of_the_supercell": {"number": 0, "starts_at": [-3.187, -3.683, -10.383]}, "supercell_after_the_kick_of_46.9_eV": {"symbols": ["Ga", "Ga", "N", "N", "Ga", "Ga", "N", "N", "Ga", "Ga", "N", "N", "Ga", "Ga", "N", "N", "Ga", "Ga", "N", "N", "Ga", "Ga", "N", "N", "Ga", "Ga", "N", "N", "Ga", "Ga", "N", "N", "Ga", "Ga", "N", "N", "Ga", "Ga", "N", "N", "Ga", "Ga", "N", "N", "Ga", "Ga", "N", "N", "Ga", "Ga", "N", "N", "Ga", "Ga", "N", "N", "Ga", "Ga", "N", "N", "Ga", "Ga", "N", "N", "Ga", "Ga", "N", "N", "Ga", "Ga", "N", "N", "Ga", "Ga", "N", "N", "Ga", "Ga", "N", "N", "Ga", "Ga", "N", "N", "Ga", "Ga", "N", "N", "Ga", "Ga", "N", "N", "Ga", "Ga", "N", "N", "Ga", "Ga", "N", "N", "Ga", "Ga", "N", "N", "Ga", "Ga", "N", "N", "Ga", "Ga", "N", "N", "Ga", "Ga", "N", "N", "Ga", "Ga", "N", "N", "Ga", "Ga", "N", "N", "Ga", "Ga", "N", "N", "Ga", "Ga", "N", "N", "Ga", "Ga", "N", "N", "Ga", "Ga", "N", "N", "Ga", "Ga", "N", "N", "Ga", "Ga", "N", "N", "Ga", "Ga", "N", "N", "Ga", "Ga", "N", "N", "Ga", "Ga", "N", "N", "Ga", "Ga", "N", "N", "Ga", "Ga", "N", "N", "Ga", "Ga", "N", "N", "Ga", "Ga", "N", "N", "Ga", "Ga", "N", "N", "Ga", "Ga", "N", "N", "Ga", "Ga", "N", "N", "Ga", "Ga", "N", "N"], "cell": [[4.7818, 8.2823, -10.3832], [-4.7818, -8.2823, -10.3832], [-4.7818, 13.8038, 0.0]], "positions": [[-4.66, -1.12, -10.45], [-1.64, -4.55, -7.82], [-3.19, -3.65, -8.3], [-1.57, -4.61, -5.81], [-4.98, 2.63, -11.84], [-3.19, -1.88, -7.78], [-4.77, -0.93, -8.49], [-3.2, -1.81, -5.8], [-6.53, 1.68, -10.18], [-4.77, 0.88, -7.77], [-6.39, 1.83, -8.33], [-4.79, 0.92, -5.83], [-8.01, 4.64, -10.37], [-6.42, 3.7, -7.71], [-7.98, 4.6, -8.43], [-6.4, 3.68, -5.78], [-1.6, -0.95, -15.57], [0.0, -1.87, -12.97], [-1.61, -0.97, -13.6], [0.0, -1.88, -11.02], [-1.62, -1.05, -10.4], [-0.02, -1.86, -7.81], [-1.61, -0.93, -8.45], [-0.03, -1.84, -5.85], [-1.61, -0.91, -5.18], [-0.04, -1.84, -2.6], [-1.61, -0.92, -3.23], [0.02, -1.86, -0.64], [-3.15, 1.79, -15.68], [-1.56, 0.87, -13.0], [-3.17, 1.72, -13.74], [-1.51, 0.77, -11.05], [-3.08, 1.53, -10.33], [-1.58, 0.9, -7.78], [-3.19, 1.8, -8.45], [-1.59, 0.92, -5.84], [-3.19, 1.86, -5.22], [-1.6, 0.93, -2.59], [-3.19, 1.84, -3.26], [-1.59, 0.89, -0.64], [-4.89, 4.89, -10.16], [-3.19, 3.71, -7.95], [-4.87, 4.68, -8.27], [-3.2, 3.67, -5.91], [-4.76, 4.59, -5.21], [-3.19, 3.67, -2.59], [-4.78, 4.6, -3.25], [-3.23, 3.69, -0.64], [-6.45, 7.52, -10.38], [-4.81, 6.52, -7.71], [-6.39, 7.39, -8.41], [-4.77, 6.46, -5.77], [0.01, 1.84, -15.59], [1.59, 0.92, -12.97], [-0.01, 1.84, -13.62], [1.6, 0.92, -11.01], [0.01, 1.84, -10.38], [1.59, 0.93, -7.81], [-0.01, 1.85, -8.43], [1.6, 0.94, -5.86], [0.0, 1.84, -5.19], [1.57, 0.99, -2.59], [-0.02, 1.84, -3.26], [1.6, 0.91, -0.65], [0.0, 1.9, -0.02], [1.59, 0.94, 2.6], [0.01, 1.83, 1.95], [1.6, 0.91, 4.56], [-1.54, 4.62, -15.65], [0.02, 3.69, -12.98], [-1.53, 4.65, -13.68], [-0.03, 3.69, -11.02], [-1.47, 4.76, -10.27], [0.03, 3.69, -7.75], [-1.51, 4.66, -8.33], [0.02, 3.68, -5.81], [-1.62, 4.57, -5.22], [-0.02, 3.68, -2.53], [-1.62, 4.57, -3.27], [-0.11, 3.63, -0.68], [-3.18, 7.35, -15.56], [-1.59, 6.47, -12.96], [-3.19, 7.36, -13.61], [-1.55, 6.54, -11.02], [-3.19, 7.4, -10.37], [-1.59, 6.48, -7.75], [-3.19, 7.37, -8.4], [-1.61, 6.44, -5.81], [-3.18, 7.37, -5.16], [-1.63, 6.36, -2.6], [-3.17, 7.38, -3.2], [-1.57, 6.4, -0.65], [-4.79, 10.12, -15.56], [-3.19, 9.21, -12.96], [-4.77, 10.11, -13.63], [-3.15, 9.22, -11.01], [-4.8, 10.08, -10.38], [-3.19, 9.21, -7.78], [-4.76, 10.12, -8.41], [-3.17, 9.21, -5.8], [-4.79, 10.13, -5.19], [-3.18, 9.2, -2.57], [-4.75, 10.13, -3.23], [-3.24, 9.16, -0.62], [1.6, 4.6, -15.62], [3.19, 3.69, -12.99], [1.6, 4.6, -13.63], [3.18, 3.68, -11.03], [1.59, 4.6, -10.39], [3.19, 3.68, -7.78], [1.61, 4.6, -8.44], [3.19, 3.68, -5.83], [1.6, 4.59, -5.15], [3.19, 3.68, -2.53], [1.59, 4.58, -3.2], [3.25, 3.72, -0.67], [0.0, 7.38, -15.56], [1.58, 6.44, -12.99], [0.0, 7.37, -13.61], [1.59, 6.43, -11.03], [0.04, 7.42, -10.38], [1.6, 6.44, -7.8], [0.01, 7.37, -8.42], [1.61, 6.41, -5.85], [0.01, 7.29, -5.24], [1.62, 6.36, -2.48], [0.01, 7.19, -3.28], [-0.07, 9.11, -0.67], [-1.6, 10.12, -15.56], [0.01, 9.21, -12.98], [-1.59, 10.12, -13.61], [0.03, 9.24, -11.02], [-1.58, 10.14, -10.39], [0.01, 9.21, -7.8], [-1.58, 10.13, -8.42], [0.0, 9.17, -5.83], [-1.57, 10.13, -5.23], [0.07, 8.96, -2.82], [-1.52, 10.16, -3.16], [1.57, 11.39, -1.07], [-3.2, 12.89, -15.55], [-1.6, 11.97, -12.98], [-3.2, 12.89, -13.6], [-1.62, 11.97, -11.02], [-3.21, 12.88, -10.38], [-1.6, 11.97, -7.8], [-3.2, 12.88, -8.42], [-1.6, 11.97, -5.82], [-3.23, 12.91, -5.27], [-1.72, 12.14, -2.82], [-3.29, 12.95, -3.3], [-1.54, 11.95, -0.62], [3.18, 7.36, -10.39], [4.77, 6.44, -7.78], [3.19, 7.35, -8.44], [4.78, 6.43, -5.83], [1.63, 10.14, -10.39], [3.22, 9.2, -7.82], [1.61, 10.12, -8.42], [3.22, 9.16, -5.86], [-0.02, 12.87, -10.39], [1.6, 11.97, -7.81], [-0.01, 12.88, -8.42], [1.6, 11.96, -5.82], [0.0, 12.91, -5.24], [1.72, 11.92, -2.9], [0.01, 12.89, -3.26], [1.57, 12.38, -0.03], [-1.6, 15.66, -15.55], [-0.01, 14.71, -12.99], [-1.6, 15.65, -13.59], [0.0, 14.71, -11.03], [-1.59, 15.64, -10.39], [0.0, 14.72, -7.8], [-1.59, 15.65, -8.44], [0.0, 14.73, -5.85], [-1.59, 15.65, -5.19], [0.0, 14.76, -2.56], [-1.6, 15.63, -3.25], [-0.06, 14.85, -0.62], [3.21, 12.83, -10.39], [4.84, 11.98, -7.85], [3.18, 12.88, -8.43], [4.78, 11.94, -5.84], [1.61, 15.58, -10.38], [3.2, 14.71, -7.82], [1.6, 15.64, -8.43], [3.19, 14.74, -5.86], [-0.04, 18.4, -10.37], [1.56, 17.45, -7.73], [0.01, 18.4, -8.42], [1.59, 17.47, -5.8]]}}, "run_times": ["r²SCAN relaxation of the crystal's own cell in VASP (4 atoms): 282 s on 16 vCPUs (AMD EPYC).", "r²SCAN relaxation in VASP (192 atoms): 1,568 s on 32 vCPUs (AMD EPYC).", "a leg of a r²SCAN trajectory in VASP, 23 runs (192 atoms): 2,100 to 7,505 s each on 32 vCPUs (AMD EPYC, Intel Xeon).", "r²SCAN relaxation after a trajectory, in VASP, 2 runs (192 atoms): 1,553 to 1,771 s each on 32 vCPUs (AMD EPYC).", "single points in VASP (r²SCAN, PBEsol, RPBE), 3 runs (192 atoms): 431 to 677 s each on 32 vCPUs (Intel Xeon).", "single point in VASP (r²SCAN), 4 runs (192 atoms): 771 to 2,484 s each on 32 vCPUs (AMD EPYC).", "single points in VASP (r²SCAN, HSE06), 3 runs (192 atoms): 3,260 to 5,498 s each on 32 vCPUs (AMD EPYC, Intel Xeon).", "r²SCAN single point in VASP, with Bader's charges by critic2 (192 atoms): 369 s on 32 vCPUs (AMD EPYC)."]}